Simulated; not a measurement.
{"material": "Hf₄CuSi₄ on Ga₂AsP(110)", "family": "metallic compounds on III–V and II–VI semiconductors", "design": {"semiconductor": "Ga2AsP", "face": "(110)", "contact": "Hf4CuSi4"}, "name": "Hf₄CuSi₄ on Ga₂AsP(110)", "semiconductor": "Ga2AsP", "semiconductor_face": "(110)", "contact": "Hf4CuSi4", "contact_structure": "relaxed from COD 7213544", "contact_space_group": "C2/m", "spin": "none, so any magnetic order is left out", "terminating_element": null, "segregated_element": null, "method": "Periodic cells of alternating semiconductor and contact, each with two interfaces and its own orientation of the contact, which takes the strain. The learned potential PET-MAD chose each cell's endings and arrangement. Our DFT code then relaxed all but the semiconductor's middle in r²SCAN (PAW, 480 eV). A barrier joins r²SCAN's Fermi level to the bulk's HSE06 band edges through the electrostatic potential in that middle, with spin–orbit coupling in the valence edge. It and the interface energy are means of the cell's two interfaces. The interface energy is against the bulk semiconductor and the strained contact, whose strain energy is the learned potential's, at the chemical potentials given, which are in the middle of any range that is left free, and against the pure element for any added atoms. That with no reservoir has each cell at the potentials that favour it least, of those that the two crystals allow with the difference between the two mixed elements held as given. A relaxation has settled once its forces are under 0.12 eV/Å and the next step promises under 0.03 eV, or once they are under 0.35 eV/Å and two steps have gained under 0.03 eV.", "check_against_measurements": {"summary": "This method failed its comparison with measurements on such contacts. Against 47 published barriers of cleanly laid contacts on III–V crystals, nearly all pure metals and two on an antimony-covered face, it was 0.30 eV off (root mean square), and 0.19 eV too low on average. The difference between two contacts on one crystal was 0.22 eV off, which is worse than the 0.17 eV of predicting none, though the difference between two semiconductors under one metal did beat that. These compounds, the ordered alloys and interface energies are unchecked. So these values are this method's, and aren't known to be a real contact's.", "properties": {}}, "notes": ["arsenic's chemical potential is against its layers as r²SCAN relaxed them, which lie much further apart than in grey arsenic", "every interface is clean and at 0 K; the search lets the outer 3 to 4 Å of each crystal mix, which for a reactive metal can take up most or all of the contact, as that may be only 11 Å thick", "the search is short and can miss the lowest arrangement, and the barriers have no image lowering or band bending", "the k-mesh is shifted to leave out the zone's centre, so states at a band's very edge aren't sampled; a negative barrier means that the Fermi level lies in the band, and its size is rough", "VASP supplied the band edges' small steps from the k-mesh to the true extrema, and the spin–orbit shift", "the two mixed elements' chemical potentials differ as the energies of formation of GaAs and GaP do, or as nearly as the contact allows", "Ga₂AsP is an ordered crystal, which stands for the alloy with equal parts"], "caution": "Some of these results are doubtful; see the notes after them.", "electron_barrier_eV": 0.97, "hole_barrier_eV": 0.84, "hse06_band_gap_eV": 1.81, "interface_energy_J_per_m2": 0.79, "interface_energy_with_no_reservoir_J_per_m2": 1.71, "values_are": "means over the cells", "cells_without_a_result": 0, "barrier_standard_error_eV": 0.19, "barrier_standard_error_is": "from the difference between a cell's two interfaces", "chemical_potentials_against_the_elements_eV": {"Ga": -0.44, "As": -0.44, "P": -0.59, "Hf": -0.6, "Cu": -2.38, "Si": -0.6}, "cells": [{"contact_face": "(10-1)", "contact_strains_percent": [5.2, 5.2], "area_angstrom2": 87.4, "formula": "As29Cu6Ga56Hf35P28Si28", "electron_barrier_eV": 0.93, "hole_barrier_eV": 0.87, "interface_energy_J_per_m2": 0.74, "rough_electron_barriers_at_the_semiconductors_upper_and_lower_faces_from_the_field_in_its_middle_eV": [1.32, 0.55], "k_mesh": [4, 2, 1], "largest_force_eV_per_angstrom": 0.081, "relaxation_settled": true, "thickest_mixed_layer_angstrom": 1.8, "contact_atoms": 69, "contact_atoms_over_3.6_angstrom_from_the_semiconductors": 46, "structure_from_the_learned_potential": {"lattice_angstrom": [[7.861, 0.0, 0.0], [0.0, 11.122, 0.0], [-2.282, 4.245, 41.69]], "species": ["Si", "Si", "Cu", "Cu", "Si", "Si", "Hf", "Hf", "Si", "Si", "Hf", "Hf", "Hf", "Hf", "Si", "Si", "Hf", "Hf", "P", "P", "Ga", "Ga", "Hf", "Ga", "Ga", "P", "P", "Hf", "As", "Ga", "Ga", "As", "As", "Ga", "Ga", "As", "P", "P", "Ga", "P", "P", "Ga", "Ga", "Ga", "Ga", "Ga", "Ga", "Ga", "As", "As", "As", "As", "Ga", "P", "Ga", "P", "Ga", "P", "Ga", "P", "As", "Ga", "As", "Ga", "As", "Ga", "As", "Ga", "Ga", "P", "Ga", "P", "Ga", "P", "Ga", "P", "As", "Ga", "As", "Ga", "As", "Ga", "As", "Ga", "Ga", "P", "Ga", "P", "Ga", "P", "Ga", "P", "As", "Ga", "As", "Ga", "As", "Ga", "As", "Ga", "Ga", "P", "Ga", "P", "Ga", "P", "Ga", "P", "As", "As", "As", "As", "Ga", "Ga", "Ga", "Ga", "Ga", "P", "Ga", "Ga", "P", "Ga", "P", "P", "As", "Ga", "As", "As", "Ga", "Ga", "Ga", "Hf", "As", "As", "Hf", "Hf", "Si", "Si", "Hf", "Hf", "Hf", "Hf", "Si", "Si", "Hf", "Hf", "Si", "Si", "Si", "Si", "Cu", "Cu", "Hf", "Hf", "Si", "Si", "Hf", "Hf", "Hf", "Hf", "Si", "Si", "Hf", "Hf", "Si", "Si", "Cu", "Cu", "Si", "Si", "Hf", "Hf", "Si", "Si", "Hf", "Hf", "Hf", "Hf", "Si", "Si", "Hf", "Hf"], "cartesian_positions_angstrom": [[0.02, 5.279, -18.096], [3.95, 5.292, -18.052], [7.881, 9.616, -18.013], [3.951, 9.597, -18.016], [3.948, 2.77, -17.997], [0.018, 2.759, -17.999], [5.895, 7.198, -17.346], [2.008, 7.197, -17.345], [5.913, 10.048, -16.729], [1.989, 10.048, -16.728], [5.929, 3.87, -16.449], [1.97, 3.871, -16.45], [3.95, 0.892, -16.051], [7.88, 0.918, -16.032], [7.879, 5.945, -15.838], [3.952, 5.89, -15.659], [7.882, 8.8, -15.156], [3.951, 8.795, -15.092], [1.979, 1.955, -14.461], [5.92, 1.95, -14.464], [1.983, 10.66, -14.28], [5.919, 10.656, -14.281], [3.95, 3.646, -14.06], [1.642, 5.233, -14.016], [6.265, 5.229, -14.009], [6.044, 7.605, -13.751], [1.86, 7.608, -13.75], [3.952, 6.673, -12.746], [0.018, 4.318, -12.008], [1.895, 2.718, -11.946], [6.003, 2.715, -11.944], [3.94, 9.669, -11.989], [7.867, 10.006, -11.861], [1.825, 8.479, -11.503], [6.055, 8.475, -11.498], [3.95, 4.15, -11.528], [5.895, 1.392, -9.932], [1.984, 1.393, -9.933], [3.939, 11.138, -9.97], [1.926, 6.93, -9.739], [5.952, 6.927, -9.734], [0.01, 5.526, -9.864], [0.009, 11.216, -9.801], [3.938, 5.683, -9.614], [1.98, 2.703, -7.909], [5.894, 2.703, -7.909], [1.968, 8.319, -7.799], [5.907, 8.32, -7.799], [3.937, 9.749, -7.927], [0.007, 4.119, -7.895], [0.007, 9.754, -7.852], [3.937, 4.141, -7.781], [7.864, 0.059, -5.878], [5.903, 6.943, -5.884], [7.863, 5.585, -5.906], [5.894, 1.389, -5.923], [3.933, 0.043, -5.908], [1.962, 6.943, -5.884], [3.933, 5.624, -5.851], [1.972, 1.388, -5.923], [7.861, 9.732, -3.931], [5.896, 8.293, -3.931], [7.861, 4.171, -3.931], [5.896, 2.732, -3.931], [3.93, 9.732, -3.931], [1.965, 8.293, -3.931], [3.93, 4.171, -3.931], [1.965, 2.732, -3.931], [7.861, 0.049, -1.965], [5.896, 6.951, -1.965], [7.861, 5.61, -1.965], [5.896, 1.39, -1.965], [3.93, 0.049, -1.965], [1.965, 6.951, -1.965], [3.93, 5.61, -1.965], [1.965, 1.39, -1.965], [7.861, 9.732, 0.0], [5.896, 8.293, 0.0], [7.861, 4.171, 0.0], [5.896, 2.732, 0.0], [3.93, 9.732, 0.0], [1.965, 8.293, 0.0], [3.93, 4.171, 0.0], [1.965, 2.732, 0.0], [7.861, 0.049, 1.965], [5.896, 6.951, 1.965], [7.861, 5.61, 1.965], [5.896, 1.39, 1.965], [3.93, 0.049, 1.965], [1.965, 6.951, 1.965], [3.93, 5.61, 1.965], [1.965, 1.39, 1.965], [7.861, 9.732, 3.931], [5.896, 8.293, 3.931], [7.861, 4.171, 3.931], [5.896, 2.732, 3.931], [3.93, 9.732, 3.931], [1.965, 8.293, 3.931], [3.93, 4.171, 3.931], [1.965, 2.732, 3.931], [7.847, 0.048, 5.887], [5.884, 6.952, 5.895], [7.854, 5.618, 5.889], [5.892, 1.399, 5.93], [3.932, 0.05, 5.892], [1.973, 6.946, 5.908], [3.936, 5.591, 5.916], [1.958, 1.382, 5.869], [-0.008, 9.655, 7.808], [7.847, 4.209, 7.853], [3.911, 9.755, 7.87], [3.952, 4.176, 7.901], [1.965, 2.808, 7.762], [5.835, 8.292, 7.863], [1.987, 8.249, 7.916], [5.918, 2.734, 7.936], [7.814, 11.148, 9.666], [1.97, 1.354, 9.624], [4.016, 11.225, 9.81], [7.771, 5.623, 9.846], [5.814, 6.98, 9.834], [3.95, 5.478, 9.995], [1.943, 6.873, 9.87], [5.967, 1.471, 9.977], [1.836, 2.669, 11.558], [7.428, 4.101, 11.723], [3.717, 9.963, 11.834], [7.666, 9.967, 11.83], [4.159, 3.767, 11.933], [5.692, 8.055, 11.949], [1.973, 8.004, 11.956], [7.413, 1.488, 12.394], [3.656, 5.994, 13.093], [7.629, 6.069, 13.168], [1.726, 10.224, 13.696], [5.602, 10.246, 13.711], [1.693, 1.861, 14.147], [5.44, 1.885, 14.132], [5.608, 7.02, 14.609], [1.72, 7.032, 14.628], [7.544, 3.895, 14.776], [3.619, 3.943, 14.864], [7.587, 8.953, 15.175], [3.658, 8.961, 15.194], [7.555, 0.689, 15.818], [3.608, 0.702, 15.841], [5.608, 5.042, 16.43], [1.644, 5.044, 16.436], [5.604, 2.541, 16.488], [1.633, 2.548, 16.511], [1.677, 9.394, 16.532], [5.613, 9.381, 16.538], [7.568, 6.948, 17.237], [3.642, 6.942, 17.24], [3.639, 9.767, 17.795], [7.569, 9.771, 17.789], [3.631, 3.646, 18.105], [7.551, 3.65, 18.118], [5.596, 0.646, 18.459], [1.663, 0.642, 18.462], [5.599, 5.63, 18.78], [1.668, 5.626, 18.779], [1.667, 8.472, 19.401], [5.601, 8.475, 19.407], [3.63, 1.751, 20.045], [7.56, 1.751, 20.049], [3.633, 6.039, 20.086], [7.565, 6.042, 20.084], [3.632, 10.356, 20.125], [7.561, 10.357, 20.123], [5.598, 3.619, 20.774], [1.668, 3.618, 20.773], [1.669, 6.439, 21.37], [5.598, 6.444, 21.367], [1.666, 0.342, 21.73], [5.596, 0.35, 21.728], [3.62, 8.426, 22.027], [7.577, 8.426, 22.025], [3.635, 2.34, 22.373], [7.56, 2.341, 22.375], [7.562, 5.163, 22.979], [3.633, 5.163, 22.979]]}, "structure_relaxed_in_r2scan": {"lattice_angstrom": [[7.861, 0.0, 0.0], [0.0, 11.122, 0.0], [-2.279, 4.29, 41.733]], "species": ["Si", "Si", "Cu", "Cu", "Si", "Si", "Hf", "Hf", "Si", "Si", "Hf", "Hf", "Hf", "Hf", "Si", "Si", "Hf", "Hf", "P", "P", "Ga", "Ga", "Hf", "Ga", "Ga", "P", "P", "Hf", "As", "Ga", "Ga", "As", "As", "Ga", "Ga", "As", "P", "P", "Ga", "P", "P", "Ga", "Ga", "Ga", "Ga", "Ga", "Ga", "Ga", "As", "As", "As", "As", "Ga", "P", "Ga", "P", "Ga", "P", "Ga", "P", "As", "Ga", "As", "Ga", "As", "Ga", "As", "Ga", "Ga", "P", "Ga", "P", "Ga", "P", "Ga", "P", "As", "Ga", "As", "Ga", "As", "Ga", "As", "Ga", "Ga", "P", "Ga", "P", "Ga", "P", "Ga", "P", "As", "Ga", "As", "Ga", "As", "Ga", "As", "Ga", "Ga", "P", "Ga", "P", "Ga", "P", "Ga", "P", "As", "As", "As", "As", "Ga", "Ga", "Ga", "Ga", "Ga", "P", "Ga", "Ga", "P", "Ga", "P", "P", "As", "Ga", "As", "As", "Ga", "Ga", "Ga", "Hf", "As", "As", "Hf", "Hf", "Si", "Si", "Hf", "Hf", "Hf", "Hf", "Si", "Si", "Hf", "Hf", "Si", "Si", "Si", "Si", "Cu", "Cu", "Hf", "Hf", "Si", "Si", "Hf", "Hf", "Hf", "Hf", "Si", "Si", "Hf", "Hf", "Si", "Si", "Cu", "Cu", "Si", "Si", "Hf", "Hf", "Si", "Si", "Hf", "Hf", "Hf", "Hf", "Si", "Si", "Hf", "Hf"], "cartesian_positions_angstrom": [[0.018, 5.284, -18.122], [3.948, 5.285, -18.088], [7.876, 9.579, -18.017], [3.95, 9.564, -18.015], [3.948, 2.724, -17.991], [0.017, 2.702, -17.983], [5.893, 7.203, -17.347], [2.003, 7.202, -17.347], [5.914, 10.028, -16.732], [1.982, 10.024, -16.735], [5.911, 3.871, -16.46], [1.982, 3.871, -16.46], [3.947, 0.837, -16.063], [7.879, 0.916, -15.997], [7.876, 5.898, -15.835], [3.949, 5.87, -15.71], [7.876, 8.805, -15.136], [3.951, 8.77, -15.102], [1.992, 1.972, -14.484], [5.904, 1.973, -14.49], [2.001, 10.669, -14.337], [5.896, 10.673, -14.334], [3.95, 3.67, -14.053], [1.696, 5.288, -14.046], [6.201, 5.285, -14.038], [6.014, 7.64, -13.727], [1.882, 7.642, -13.73], [3.947, 6.663, -12.712], [0.012, 4.303, -12.039], [1.886, 2.702, -11.927], [5.998, 2.702, -11.927], [3.939, 9.764, -11.956], [7.87, 9.996, -11.911], [1.856, 8.505, -11.488], [6.024, 8.506, -11.487], [3.939, 4.092, -11.48], [5.902, 1.403, -9.906], [1.974, 1.402, -9.907], [3.939, 11.163, -9.939], [1.934, 6.923, -9.753], [5.939, 6.922, -9.754], [0.007, 5.518, -9.895], [0.007, 11.21, -9.832], [3.936, 5.669, -9.611], [1.972, 2.71, -7.904], [5.899, 2.71, -7.903], [1.967, 8.318, -7.812], [5.903, 8.318, -7.813], [3.936, 9.754, -7.916], [0.005, 4.138, -7.896], [0.005, 9.752, -7.87], [3.936, 4.144, -7.772], [7.864, 0.049, -5.89], [5.905, 6.948, -5.885], [7.864, 5.589, -5.912], [5.896, 1.386, -5.916], [3.933, 0.039, -5.91], [1.962, 6.948, -5.885], [3.933, 5.626, -5.852], [1.97, 1.386, -5.916], [7.861, 9.732, -3.931], [5.896, 8.293, -3.931], [7.861, 4.171, -3.931], [5.896, 2.732, -3.931], [3.93, 9.732, -3.931], [1.965, 8.293, -3.931], [3.93, 4.171, -3.931], [1.965, 2.732, -3.931], [7.861, 0.049, -1.965], [5.896, 6.951, -1.965], [7.861, 5.61, -1.965], [5.896, 1.39, -1.965], [3.93, 0.049, -1.965], [1.965, 6.951, -1.965], [3.93, 5.61, -1.965], [1.965, 1.39, -1.965], [7.861, 9.732, 0.0], [5.896, 8.293, 0.0], [7.861, 4.171, 0.0], [5.896, 2.732, 0.0], [3.93, 9.732, 0.0], [1.965, 8.293, 0.0], [3.93, 4.171, 0.0], [1.965, 2.732, 0.0], [7.861, 0.049, 1.965], [5.896, 6.951, 1.965], [7.861, 5.61, 1.965], [5.896, 1.39, 1.965], [3.93, 0.049, 1.965], [1.965, 6.951, 1.965], [3.93, 5.61, 1.965], [1.965, 1.39, 1.965], [7.861, 9.732, 3.931], [5.896, 8.293, 3.931], [7.861, 4.171, 3.931], [5.896, 2.732, 3.931], [3.93, 9.732, 3.931], [1.965, 8.293, 3.931], [3.93, 4.171, 3.931], [1.965, 2.732, 3.931], [7.844, 0.055, 5.884], [5.88, 6.942, 5.883], [7.852, 5.618, 5.896], [5.887, 1.402, 5.92], [3.925, 0.056, 5.892], [1.969, 6.942, 5.895], [3.927, 5.59, 5.919], [1.953, 1.387, 5.866], [-0.011, 9.647, 7.781], [7.838, 4.203, 7.86], [3.907, 9.741, 7.848], [3.937, 4.175, 7.903], [1.952, 2.793, 7.78], [5.834, 8.283, 7.847], [1.979, 8.242, 7.901], [5.906, 2.73, 7.933], [7.794, 11.138, 9.642], [1.957, 1.323, 9.635], [4.005, 11.214, 9.787], [7.763, 5.62, 9.869], [5.806, 6.978, 9.819], [3.937, 5.496, 10.006], [1.934, 6.882, 9.858], [5.948, 1.454, 9.951], [1.891, 2.588, 11.618], [7.405, 4.085, 11.761], [3.732, 9.942, 11.823], [7.66, 9.92, 11.771], [4.238, 3.77, 11.926], [5.702, 8.079, 11.909], [1.924, 8.035, 11.929], [7.452, 1.469, 12.405], [3.644, 5.976, 13.075], [7.629, 6.052, 13.143], [1.711, 10.27, 13.686], [5.623, 10.248, 13.709], [1.697, 1.917, 14.218], [5.485, 1.87, 14.179], [5.616, 7.038, 14.568], [1.714, 7.035, 14.599], [7.568, 3.878, 14.78], [3.618, 3.926, 14.866], [7.598, 8.956, 15.173], [3.663, 8.981, 15.174], [7.584, 0.691, 15.834], [3.621, 0.703, 15.861], [5.607, 5.093, 16.42], [1.664, 5.098, 16.441], [5.619, 2.53, 16.516], [1.636, 2.54, 16.56], [1.682, 9.426, 16.529], [5.622, 9.393, 16.546], [7.569, 6.955, 17.238], [3.643, 6.964, 17.249], [3.645, 9.771, 17.797], [7.575, 9.764, 17.806], [3.642, 3.692, 18.11], [7.55, 3.702, 18.133], [5.602, 0.613, 18.475], [1.655, 0.611, 18.488], [5.598, 5.639, 18.782], [1.673, 5.639, 18.788], [1.674, 8.47, 19.406], [5.603, 8.469, 19.414], [3.634, 1.778, 20.05], [7.562, 1.78, 20.052], [3.635, 6.046, 20.114], [7.565, 6.047, 20.107], [3.632, 10.343, 20.152], [7.566, 10.341, 20.157], [5.599, 3.639, 20.781], [1.667, 3.642, 20.789], [1.668, 6.457, 21.412], [5.601, 6.453, 21.411], [1.672, 0.398, 21.751], [5.594, 0.417, 21.749], [3.636, 8.415, 22.061], [7.565, 8.411, 22.063], [3.636, 2.382, 22.384], [7.563, 2.38, 22.391], [7.567, 5.18, 23.014], [3.632, 5.176, 23.012]]}}, {"contact_face": "(20-1)", "contact_strains_percent": [-0.8, -5.8], "area_angstrom2": 87.4, "formula": "As28Cu6Ga54Hf37P26Si35", "electron_barrier_eV": 1.01, "hole_barrier_eV": 0.8, "interface_energy_J_per_m2": 0.84, "k_mesh": [4, 4, 1], "largest_force_eV_per_angstrom": 0.057, "relaxation_settled": true, "thickest_mixed_layer_angstrom": 1.2, "contact_atoms": 78, "contact_atoms_over_3.6_angstrom_from_the_semiconductors": 50, "structure_from_the_learned_potential": {"lattice_angstrom": [[7.861, 5.561, 0.0], [-7.861, 5.561, 0.0], [1.364, 0.683, 40.813]], "species": ["Hf", "Hf", "Hf", "Si", "Si", "Si", "Hf", "Hf", "Hf", "Si", "Si", "Si", "Si", "Si", "Hf", "Hf", "Hf", "Si", "Si", "Si", "Hf", "Hf", "Hf", "P", "Ga", "Ga", "As", "Ga", "Ga", "As", "As", "Ga", "Ga", "As", "P", "Ga", "P", "P", "Ga", "P", "Ga", "Ga", "Ga", "Ga", "Ga", "Ga", "As", "As", "As", "As", "Ga", "P", "Ga", "P", "Ga", "P", "Ga", "P", "As", "Ga", "As", "Ga", "As", "Ga", "As", "Ga", "Ga", "P", "Ga", "P", "Ga", "P", "Ga", "P", "As", "Ga", "As", "Ga", "As", "Ga", "As", "Ga", "Ga", "P", "Ga", "P", "Ga", "P", "Ga", "P", "As", "Ga", "As", "Ga", "As", "Ga", "As", "Ga", "Ga", "P", "Ga", "P", "Ga", "P", "Ga", "P", "As", "As", "As", "As", "Ga", "Ga", "Ga", "Ga", "Ga", "Ga", "Ga", "P", "P", "Ga", "P", "P", "As", "As", "Ga", "Ga", "Ga", "As", "Ga", "As", "Hf", "P", "Hf", "Hf", "Hf", "Si", "Si", "Si", "Hf", "Hf", "Hf", "Si", "Si", "Si", "Si", "Si", "Si", "Hf", "Hf", "Hf", "Si", "Si", "Si", "Hf", "Hf", "Hf", "Cu", "Cu", "Cu", "Hf", "Hf", "Hf", "Si", "Si", "Si", "Hf", "Hf", "Hf", "Si", "Si", "Si", "Si", "Si", "Si", "Hf", "Hf", "Hf", "Si", "Si", "Si", "Hf", "Hf", "Hf", "Cu", "Cu", "Cu"], "cartesian_positions_angstrom": [[0.964, 9.15, -17.433], [0.942, 5.358, -17.427], [0.967, 1.706, -17.381], [-4.974, 5.396, -17.076], [2.881, 3.578, -17.047], [2.751, 7.221, -17.018], [5.43, 7.239, -16.465], [-2.395, 9.065, -16.465], [-2.4, 5.457, -16.465], [-0.604, 3.545, -16.312], [7.284, 5.416, -16.298], [-0.429, 7.26, -16.247], [-6.395, 5.381, -15.171], [1.416, 3.606, -15.17], [3.184, 8.962, -15.068], [-4.66, 7.3, -15.071], [3.231, 5.462, -14.93], [-2.07, 3.597, -14.516], [5.827, 5.21, -14.472], [-2.076, 7.377, -14.344], [-0.118, 5.474, -14.168], [0.001, 9.04, -14.168], [-0.116, 1.69, -14.044], [1.758, 7.209, -13.678], [-3.427, 5.496, -13.511], [4.873, 7.143, -13.449], [3.804, 4.253, -12.194], [2.026, 2.471, -12.149], [-1.999, 8.495, -11.879], [0.08, 4.103, -11.868], [0.028, 10.021, -11.753], [1.927, 8.406, -11.62], [-1.832, 2.642, -11.521], [-3.817, 4.118, -11.571], [-1.946, 7.013, -9.948], [3.888, 5.521, -10.009], [-5.868, 7.031, -9.886], [1.957, 6.926, -9.798], [-0.007, 5.581, -9.872], [5.874, 6.849, -9.662], [-3.936, 5.712, -9.747], [0.066, 11.254, -9.671], [-1.956, 8.3, -7.915], [1.972, 2.755, -7.891], [1.996, 8.27, -7.828], [-1.981, 2.73, -7.787], [3.934, 4.171, -7.95], [-0.017, 4.17, -7.878], [-3.923, 4.188, -7.838], [0.034, 9.7, -7.826], [-3.933, 5.624, -5.877], [1.975, 6.926, -5.883], [0.014, 0.048, -5.882], [-1.966, 6.965, -5.924], [-0.009, 5.606, -5.902], [5.895, 6.929, -5.863], [3.937, 5.579, -5.927], [-5.896, 6.968, -5.913], [-3.93, 4.171, -3.931], [1.965, 8.293, -3.931], [0.0, 9.732, -3.931], [-1.965, 8.293, -3.931], [0.0, 4.171, -3.931], [-1.965, 2.732, -3.931], [3.93, 4.171, -3.931], [1.965, 2.732, -3.931], [-3.93, 5.61, -1.965], [1.965, 6.951, -1.965], [0.0, 0.049, -1.965], [-1.965, 6.951, -1.965], [0.0, 5.61, -1.965], [5.896, 6.951, -1.965], [3.93, 5.61, -1.965], [-5.896, 6.951, -1.965], [-3.93, 4.171, 0.0], [1.965, 8.293, 0.0], [0.0, 9.732, 0.0], [-1.965, 8.293, 0.0], [0.0, 4.171, 0.0], [-1.965, 2.732, 0.0], [3.93, 4.171, 0.0], [1.965, 2.732, 0.0], [-3.93, 5.61, 1.965], [1.965, 6.951, 1.965], [0.0, 0.049, 1.965], [-1.965, 6.951, 1.965], [0.0, 5.61, 1.965], [5.896, 6.951, 1.965], [3.93, 5.61, 1.965], [-5.896, 6.951, 1.965], [-3.93, 4.171, 3.931], [1.965, 8.293, 3.931], [0.0, 9.732, 3.931], [-1.965, 8.293, 3.931], [0.0, 4.171, 3.931], [-1.965, 2.732, 3.931], [3.93, 4.171, 3.931], [1.965, 2.732, 3.931], [-3.921, 5.592, 5.9], [1.952, 6.94, 5.913], [0.007, 0.055, 5.864], [-1.979, 6.961, 5.904], [-0.019, 5.611, 5.878], [5.889, 6.936, 5.911], [3.92, 5.595, 5.93], [-5.877, 6.938, 5.877], [-0.015, 9.743, 7.805], [0.031, 4.12, 7.812], [-3.962, 4.134, 7.877], [3.922, 4.205, 7.972], [2.004, 2.721, 7.821], [-1.993, 2.747, 7.851], [-1.979, 8.318, 7.867], [1.945, 8.271, 7.882], [-0.019, 11.285, 9.669], [0.026, 5.622, 9.694], [-3.889, 5.575, 9.816], [-5.859, 6.913, 9.742], [-1.94, 6.867, 9.724], [3.866, 5.532, 10.049], [1.966, 7.025, 9.936], [5.849, 7.033, 9.938], [-0.377, 9.628, 11.416], [0.067, 4.304, 11.725], [1.912, 8.704, 11.714], [1.938, 2.449, 11.824], [-2.023, 3.036, 11.914], [-3.905, 4.587, 12.081], [-1.765, 7.341, 12.072], [4.195, 3.455, 12.22], [5.599, 5.814, 12.374], [3.079, 6.108, 13.45], [0.249, 6.024, 13.83], [0.096, 2.418, 13.874], [0.139, 9.798, 13.956], [-5.8, 6.16, 14.102], [2.107, 8.065, 14.194], [2.154, 4.026, 14.217], [-3.251, 6.066, 14.639], [4.652, 7.918, 14.748], [4.631, 4.224, 14.888], [-1.407, 7.898, 14.9], [6.446, 6.07, 14.939], [-1.416, 4.276, 14.925], [0.632, 4.237, 16.014], [-7.235, 6.102, 16.027], [0.62, 7.924, 16.049], [-5.417, 4.244, 16.203], [2.448, 6.081, 16.244], [2.452, 2.358, 16.253], [-2.857, 4.246, 16.778], [-2.825, 7.906, 16.809], [5.027, 6.096, 16.855], [-0.924, 6.071, 17.126], [-0.937, 2.397, 17.123], [-0.93, 9.789, 17.144], [4.1, 4.216, 17.9], [-3.77, 6.08, 17.875], [4.087, 7.953, 17.875], [-6.629, 6.086, 18.652], [1.24, 7.937, 18.648], [1.238, 4.23, 18.65], [-4.717, 4.236, 18.933], [3.156, 6.084, 18.936], [-4.714, 7.931, 18.955], [5.71, 6.088, 19.585], [-2.154, 7.931, 19.587], [-2.159, 4.233, 19.574], [-0.331, 9.788, 19.746], [-0.331, 6.085, 19.744], [-0.329, 2.383, 19.739], [1.715, 9.788, 20.804], [1.714, 6.087, 20.802], [1.714, 2.381, 20.823], [3.548, 7.936, 20.969], [3.546, 4.233, 20.987], [-4.317, 6.086, 20.985], [-1.758, 9.801, 21.628], [-1.764, 6.074, 21.636], [-1.76, 2.375, 21.63], [0.151, 7.935, 21.928], [0.148, 4.234, 21.903], [0.156, 0.522, 21.902], [-2.696, 7.948, 22.697], [-2.703, 4.197, 22.702], [5.168, 6.102, 22.701]]}, "structure_relaxed_in_r2scan": {"lattice_angstrom": [[7.861, 5.561, 0.0], [-7.861, 5.561, 0.0], [1.303, 0.674, 40.865]], "species": ["Hf", "Hf", "Hf", "Si", "Si", "Si", "Hf", "Hf", "Hf", "Si", "Si", "Si", "Si", "Si", "Hf", "Hf", "Hf", "Si", "Si", "Si", "Hf", "Hf", "Hf", "P", "Ga", "Ga", "As", "Ga", "Ga", "As", "As", "Ga", "Ga", "As", "P", "Ga", "P", "P", "Ga", "P", "Ga", "Ga", "Ga", "Ga", "Ga", "Ga", "As", "As", "As", "As", "Ga", "P", "Ga", "P", "Ga", "P", "Ga", "P", "As", "Ga", "As", "Ga", "As", "Ga", "As", "Ga", "Ga", "P", "Ga", "P", "Ga", "P", "Ga", "P", "As", "Ga", "As", "Ga", "As", "Ga", "As", "Ga", "Ga", "P", "Ga", "P", "Ga", "P", "Ga", "P", "As", "Ga", "As", "Ga", "As", "Ga", "As", "Ga", "Ga", "P", "Ga", "P", "Ga", "P", "Ga", "P", "As", "As", "As", "As", "Ga", "Ga", "Ga", "Ga", "Ga", "Ga", "Ga", "P", "P", "Ga", "P", "P", "As", "As", "Ga", "Ga", "Ga", "As", "Ga", "As", "Hf", "P", "Hf", "Hf", "Hf", "Si", "Si", "Si", "Hf", "Hf", "Hf", "Si", "Si", "Si", "Si", "Si", "Si", "Hf", "Hf", "Hf", "Si", "Si", "Si", "Hf", "Hf", "Hf", "Cu", "Cu", "Cu", "Hf", "Hf", "Hf", "Si", "Si", "Si", "Hf", "Hf", "Hf", "Si", "Si", "Si", "Si", "Si", "Si", "Hf", "Hf", "Hf", "Si", "Si", "Si", "Hf", "Hf", "Hf", "Cu", "Cu", "Cu"], "cartesian_positions_angstrom": [[0.971, 9.173, -17.454], [0.962, 5.389, -17.443], [0.983, 1.736, -17.41], [-4.978, 5.429, -17.094], [2.903, 3.586, -17.076], [2.753, 7.254, -17.011], [5.431, 7.269, -16.516], [-2.378, 9.086, -16.479], [-2.397, 5.486, -16.509], [-0.616, 3.569, -16.382], [7.273, 5.447, -16.378], [-0.418, 7.278, -16.266], [-6.423, 5.416, -15.194], [1.409, 3.63, -15.212], [3.164, 9.009, -15.1], [-4.662, 7.318, -15.086], [3.227, 5.47, -14.934], [-2.074, 3.612, -14.587], [5.854, 5.291, -14.543], [-2.07, 7.366, -14.337], [-0.116, 5.46, -14.159], [-0.01, 9.057, -14.176], [-0.13, 1.747, -14.077], [1.746, 7.243, -13.709], [-3.465, 5.477, -13.551], [4.886, 7.189, -13.499], [3.792, 4.264, -12.193], [2.067, 2.442, -12.12], [-2.022, 8.464, -11.866], [0.085, 4.071, -11.862], [0.004, 9.999, -11.749], [1.899, 8.395, -11.637], [-1.883, 2.659, -11.521], [-3.858, 4.143, -11.57], [-1.945, 6.996, -9.929], [3.894, 5.517, -10.009], [-5.88, 7.009, -9.861], [1.961, 6.921, -9.803], [-0.002, 5.57, -9.872], [5.867, 6.862, -9.655], [-3.936, 5.702, -9.726], [0.04, 11.244, -9.668], [-1.96, 8.293, -7.906], [1.963, 2.748, -7.883], [1.987, 8.266, -7.834], [-1.985, 2.728, -7.781], [3.928, 4.167, -7.942], [-0.021, 4.17, -7.87], [-3.929, 4.181, -7.821], [0.025, 9.698, -7.82], [-3.938, 5.626, -5.875], [1.975, 6.928, -5.882], [0.012, 0.048, -5.881], [-1.969, 6.962, -5.915], [-0.009, 5.61, -5.902], [5.896, 6.93, -5.857], [3.937, 5.58, -5.929], [-5.9, 6.968, -5.904], [-3.93, 4.171, -3.931], [1.965, 8.293, -3.931], [0.0, 9.732, -3.931], [-1.965, 8.293, -3.931], [0.0, 4.171, -3.931], [-1.965, 2.732, -3.931], [3.93, 4.171, -3.931], [1.965, 2.732, -3.931], [-3.93, 5.61, -1.965], [1.965, 6.951, -1.965], [0.0, 0.049, -1.965], [-1.965, 6.951, -1.965], [0.0, 5.61, -1.965], [5.896, 6.951, -1.965], [3.93, 5.61, -1.965], [-5.896, 6.951, -1.965], [-3.93, 4.171, 0.0], [1.965, 8.293, 0.0], [0.0, 9.732, 0.0], [-1.965, 8.293, 0.0], [0.0, 4.171, 0.0], [-1.965, 2.732, 0.0], [3.93, 4.171, 0.0], [1.965, 2.732, 0.0], [-3.93, 5.61, 1.965], [1.965, 6.951, 1.965], [0.0, 0.049, 1.965], [-1.965, 6.951, 1.965], [0.0, 5.61, 1.965], [5.896, 6.951, 1.965], [3.93, 5.61, 1.965], [-5.896, 6.951, 1.965], [-3.93, 4.171, 3.931], [1.965, 8.293, 3.931], [0.0, 9.732, 3.931], [-1.965, 8.293, 3.931], [0.0, 4.171, 3.931], [-1.965, 2.732, 3.931], [3.93, 4.171, 3.931], [1.965, 2.732, 3.931], [-3.911, 5.603, 5.895], [1.961, 6.949, 5.903], [0.013, 0.067, 5.86], [-1.967, 6.968, 5.901], [-0.004, 5.62, 5.874], [5.892, 6.938, 5.896], [3.922, 5.589, 5.936], [-5.867, 6.94, 5.876], [-0.003, 9.759, 7.8], [0.059, 4.099, 7.774], [-3.943, 4.145, 7.859], [3.926, 4.236, 7.983], [2.041, 2.712, 7.829], [-1.977, 2.752, 7.83], [-1.983, 8.348, 7.855], [1.958, 8.286, 7.87], [-0.015, 11.31, 9.668], [0.07, 5.603, 9.639], [-3.863, 5.552, 9.831], [-5.831, 6.909, 9.78], [-1.911, 6.831, 9.657], [3.862, 5.529, 10.13], [1.987, 7.034, 9.896], [5.875, 7.046, 9.89], [-0.323, 9.569, 11.37], [0.086, 4.291, 11.715], [1.985, 8.66, 11.712], [2.031, 2.511, 11.828], [-1.976, 2.914, 11.861], [-3.824, 4.52, 12.078], [-1.515, 7.26, 11.958], [4.319, 2.995, 12.586], [5.595, 5.596, 12.302], [3.072, 6.035, 13.46], [0.291, 6.034, 13.848], [0.101, 2.462, 13.883], [0.194, 9.774, 13.946], [-5.823, 6.188, 14.146], [2.133, 8.032, 14.219], [2.128, 4.047, 14.275], [-3.243, 6.18, 14.57], [4.676, 7.895, 14.74], [4.615, 4.226, 14.938], [-1.37, 7.925, 14.959], [6.459, 6.043, 14.897], [-1.443, 4.327, 14.902], [0.608, 4.278, 16.063], [-7.246, 6.115, 16.053], [0.639, 7.926, 16.092], [-5.441, 4.26, 16.224], [2.454, 6.091, 16.269], [2.407, 2.393, 16.31], [-2.885, 4.275, 16.749], [-2.856, 7.927, 16.838], [5.032, 6.114, 16.857], [-0.965, 6.104, 17.153], [-0.964, 2.42, 17.117], [-0.934, 9.792, 17.14], [4.089, 4.245, 17.936], [-3.798, 6.096, 17.901], [4.081, 7.972, 17.906], [-6.651, 6.101, 18.673], [1.226, 7.954, 18.673], [1.214, 4.258, 18.681], [-4.746, 4.251, 18.963], [3.127, 6.107, 18.97], [-4.746, 7.954, 18.981], [5.688, 6.102, 19.609], [-2.188, 7.949, 19.609], [-2.183, 4.259, 19.588], [-0.368, 9.8, 19.751], [-0.365, 6.111, 19.758], [-0.369, 2.401, 19.735], [1.679, 9.802, 20.834], [1.68, 6.112, 20.836], [1.674, 2.402, 20.844], [3.503, 7.956, 21.004], [3.499, 4.251, 21.004], [-4.37, 6.108, 21.003], [-1.803, 9.819, 21.641], [-1.809, 6.095, 21.64], [-1.804, 2.398, 21.628], [0.091, 7.962, 21.953], [0.092, 4.257, 21.899], [0.097, 0.541, 21.894], [-2.752, 7.962, 22.684], [-2.756, 4.224, 22.714], [5.123, 6.118, 22.732]]}}], "notes_on_the_results": {"notes": ["in 1 of its 2 cells the two crystals have mixed, so the interface isn't abrupt: the barrier there is that of the mixed layer found, and not of the contact's own crystal and face, and the interface energy includes the heat of that reaction, as far as this thin cell and short search let it go", "the search could add or remove atoms at the chemical potentials given, as if from a reservoir, and the interface energy includes what that gained; had the two crystals been their only source, with pure elements left over or the alloy's proportions shifted, the same cells would give 1.71 J/m², or less if those elements reacted in turn"]}, "run_times": ["structure search with the learned potential PET-MAD, 2 runs (182 to 186 atoms): 611 to 774 s each on 16 vCPUs (Intel Xeon).", "r²SCAN relaxation in our DFT code, 2 runs (182 to 186 atoms): 307 to 478 s each on 16 vCPUs (AMD EPYC, Intel Xeon).", "r²SCAN single point in our DFT code (182 atoms): 298 s on 60 vCPUs (AMD EPYC).", "r²SCAN single point in our DFT code (186 atoms): 374 s on 60 vCPUs (Intel Xeon)."]}